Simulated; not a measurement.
{"formula": "Ba2ScO3F", "space_group": "I4mm", "property": "lattice thermal conductivity", "of": {"temperature_K": 600}, "method": {"name": "the phonons' Boltzmann equation with three-phonon, four-phonon and isotope scattering, and wave-like tunnelling between branches, on forces from r²SCAN", "program": "The DFT code, phono3py 4.13 and FourPhonon 1.3, with our own scripts for the force constants", "known_error": "In our tests near 300 K, some in PBEsol, crystals that were too anharmonic for this method or had imaginary modes came out at 0.3 to 4 times the measured value."}, "notes": ["The crystal is taken as perfectly ordered, and any mixing of its elements on one kind of site, as in a solid solution, would usually lower the conductivity, and greatly if their masses differ widely.", "An element's sites are numbered in the order in which the structure lists them.", "Wavevectors q are in the reciprocal axes of the conventional cell.", "The remaining notes are on the crystal's structure and ground state.", "The gap in r²SCAN is typically 20 to 30% too narrow, by our tests."], "caution": "Some of these results are doubtful; see the notes after them.", "values": {"conductivity_W_per_m_K": null}, "structure": {"cell": {"a": 4.148, "c": 13.523}, "sites": [["Ba", "2a", 0, 0, 0], ["Ba", "2a", 0, 0, 0.275], ["Sc", "2a", 0, 0, 0.6258], ["O", "2a", 0, 0, 0.4764], ["O", "4b", 0, 0.5, 0.1447], ["F", "2a", 0, 0, 0.8036]], "relaxed_in": "r²SCAN", "starting_structure": "a calculated one from the Materials Project"}, "ground_state": {"method": "r²SCAN", "program": "dft", "energy_above_hull_meV_per_atom": 0, "magnetic_order": "none"}, "notes_on_the_results": {"notes": ["The conductivity isn't settled, since at 600 K the calculated widths of its phonons are on average 8.3% of their frequencies, and we trust this perturbation theory only up to 8%. Without four-phonon scattering, whose calculated rates are unsure once they are so high, the mean width would be 4.6%. The fitted force constants give no imaginary phonon.", "The solution itself came to 2.08 W/(m K), as a mean over directions. That and the figures below may be far off, and count as no values. In our tests, crystals that were too anharmonic mostly came out at 0.4 to 0.9 times their measured conductivities, but CuI at 4 times. The force constants were fitted to the forces in 148 randomly displaced supercells, with Born charges found by perturbation theory with r²SCAN.", "By direction, the solution came to 2.38 W/(m K) in the plane of a and b, and 1.49 along c.", "The heat capacity is 2.40 MJ/(m³ K). In displacements as large as classical thermal motion's, the cubic forces are 20% of the harmonic ones. The strongest bonds set that figure, which says little of a loosely held atom. Over all the modes, most of which carry little heat, the phonons' widths are on average 8.3% of their frequencies, and would be 4.6% without four-phonon scattering. Four-phonon collisions make 18% of the scattering of those that carry the heat.", "Half of the heat is carried by phonons below 54 cm⁻¹, and nine tenths below 345, in a spectrum that reaches 677. Half is carried by free paths of over 9.5 nm, in modes that hold 0.91% of the heat capacity. Half is carried by phonons that are faster than 2.6 km/s, and half by those that live longer than 3.5 ps. These medians follow whichever modes still carry the heat, so more scattering can raise them.", "By frequency, in steps of 50 cm⁻¹ from zero, the shares of the heat are 45, 23, 5, 2, 3, 6, 8 and 5%, with 4% above 400. By branch, counted from the lowest at each wavevector, the first 6 carry 26, 21, 18, 1, 4 and 1%, and the other 15 together 29%.", "These are the 8 modes with the largest shares of the heat on this mesh of 1,690 wavevectors, each with its number of equivalent wavevectors, its frequency, speed and lifetime, and their joint share: branch 1 at q = (1/13, 0, 0), ×4, 16 cm⁻¹, 2.6 km/s, 75 ps, 5.0%; branch 3 at q = (1/13, 0, 1/5), ×8, 40 cm⁻¹, 5.0 km/s, 10 ps, 4.1%; branch 3 at q = (1/13, 0, 0), ×4, 34 cm⁻¹, 5.2 km/s, 13 ps, 3.6%; branch 2 at q = (0, 0, 1/5), ×2, 13 cm⁻¹, 2.5 km/s, 120 ps, 2.6%; branch 1 at q = (0, 0, 1/5), ×2, 13 cm⁻¹, 2.5 km/s, 120 ps, 2.6%; branch 2 at q = (1/13, 0, 1/5), ×8, 24 cm⁻¹, 3.1 km/s, 16 ps, 2.4%; branch 2 at q = (1/13, 0, 0), ×4, 21 cm⁻¹, 3.3 km/s, 19 ps, 2.1%; branch 1 at q = (1/13, 0, 1/5), ×8, 23 cm⁻¹, 2.9 km/s, 13 ps, 1.8%. The modes nearest Γ also stand for the longer waves that the mesh misses, so their shares, and those of the lowest frequencies, depend on the mesh. The four-phonon rates are sampled at random, so the lifetime and share of a mode that is scattered mostly that way can be far off.", "It would be 23% higher without four-phonon scattering, the same with one isotope of each element, and 1% lower by relaxation times, which treat every collision as resisting the flow. Tunnelling between modes gives 19% of it, or 0.40 W/(m K), which is left out of the shares of the heat above. Our own correction for the longest sound waves, which phono3py's mesh samples poorly, gives 10% of the conductivity. In grains of 100 nm, whose walls scatter every phonon, it is 1.72 W/(m K), or 83% as much. Of the heat in those grains, tunnelling aside, half is carried below 70 cm⁻¹ and nine tenths below 360, and the lowest three branches carry 56%. With the bulk crystal's tunnelling, the conductivity within such a grain is 2.03 W/(m K) along a, 2.03 along b and 1.10 along c. Tunnelling isn't calculated again for the mean values without four-phonon scattering, with one isotope of each element and in grains, but is held at 0.40 W/(m K).", "By the fitted force constants, the lowest optical mode at Γ is 84 cm⁻¹, moving the atoms mostly perpendicular to c, with 98% of its kinetic energy on Ba (56% on Ba1 and 42% on Ba2); and the lowest mode of the waves that double the cell, at the zone-boundary point q = (0, 0, 1), is 45 cm⁻¹, moving the atoms mostly perpendicular to c, with 73% of its kinetic energy on Ba (42% on Ba1 and 31% on Ba2), 12% on Sc and 12% on O.", "At 600 K its phonons are strongly damped. Heat then also shifts their frequencies, which is left out, and can change the value by a third or more.", "A separate calculation of its harmonic spectrum, by frozen waves, found no imaginary mode at its own wavevectors."]}, "run_times": {"this_property": ["Drawing of randomly displaced supercells: 1 s on 4 vCPUs (Intel Xeon).", "r²SCAN single point, 152 runs: from 8 s (21 atoms, 12 k-points) to 41 s (35 atoms, 12 k-points) on 4 vCPUs (AMD EPYC), summing to 44 min.", "r²SCAN DFPT permittivity and Born charges with their ground state (7 atoms, 72 k-points, further k-points of its own for the field's response): 20 s on 4 vCPUs (AMD EPYC).", "phono3py and FourPhonon, phonon Boltzmann transport with three-phonon scattering and randomly sampled four-phonon processes, after a fit of force constants to given forces (7 atoms, 1,690 three-phonon q-points): 4.4 min on 16 vCPUs (Intel Xeon).", "Together these used 4.1 vCPU-hours."]}}